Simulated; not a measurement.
{"formula": "Ti3Co20B6", "space_group": "Fm-3m", "property": "shifts of the vibrations at Γ with pressure", "method": {"name": "harmonic modes at Γ, from force constants by displacements in r²SCAN, in cells with 2% less and more volume, with the shape and atoms relaxed, in the same magnetic order", "program": "The DFT code, with our own scripts for the modes and their slopes", "known_error": "In our only test on a metal, Sb, the slope was nearly twice the measured one, while in 14 insulators without moments, half of 62 measured slopes, all under 10 cm⁻¹ per GPa, were met within 0.4."}, "notes": ["A Grüneisen parameter is −d ln ν/d ln V, and a slope is that times the frequency over the bulk modulus, both at zero pressure and 0 K.", "In our tests, two codes' Grüneisen parameters differed by up to 0.15 for lines above 170 cm⁻¹, and mostly by up to 0.4 for those from 90 to 150, and none under 90 was compared. For a line near 90 cm⁻¹ that pressure softens fast, they were −5.9 and −4.4.", "In our tests on 20 non-magnetic metals in r²SCAN, 1.5 times the k-points along each axis changed the highest line's Grüneisen parameter by 3% or less in 18, and by 10 and 14% in the other two.", "The k-points can move a metal's low modes far: in our tests a denser mesh raised one by half in one metal, and made a large imaginary one real in another.", "The remaining notes are on the crystal's structure and ground state.", "r²SCAN puts the magnetic metals Cr, Fe and Co too low in energy beside many of their compounds, so one that has been made can seem unstable, most of all where that element is among its competing phases.", "r²SCAN can give a metal moments that are too large, or that the real one lacks, and can choose the wrong order."], "caution": "Some of these results are doubtful; see the notes after them.", "structure": {"cell": {"a": 10.459}, "sites": [["Ti", "4a", 0, 0, 0], ["Ti", "8c", 0.25, 0.25, 0.25], ["Co", "32f", 0.383, 0.383, 0.383], ["Co", "48h", 0, 0.1735, 0.1735], ["B", "24e", 0.2686, 0, 0]], "relaxed_in": "r²SCAN", "starting_structure": "a calculated one from the Materials Project"}, "values": {"highest_mode_slope_cm-1_per_GPa": 4.1, "highest_mode_gruneisen_parameter": 1.66, "least_gruneisen_parameter_of_modes_from_50_cm-1": 1.21, "modes": [{"frequency_cm-1": 137, "symmetry": "T1u", "allowed_in": "infrared", "gruneisen_parameter": 1.4, "slope_cm-1_per_GPa": 0.8, "kinetic_energy_and_motion": "Co 62%, Ti 36%"}, {"frequency_cm-1": 157, "symmetry": "T2g", "allowed_in": "Raman", "gruneisen_parameter": 1.3, "slope_cm-1_per_GPa": 0.8, "kinetic_energy_and_motion": "Co 73%, Ti 27%"}, {"frequency_cm-1": 159, "symmetry": "T1g", "allowed_in": "neither Raman nor infrared", "gruneisen_parameter": 1.4, "slope_cm-1_per_GPa": 1.0, "kinetic_energy_and_motion": "Co 98%"}, {"frequency_cm-1": 165, "symmetry": "Eu", "allowed_in": "neither Raman nor infrared", "gruneisen_parameter": 1.4, "slope_cm-1_per_GPa": 0.9, "kinetic_energy_and_motion": "Co 100%"}, {"frequency_cm-1": 173, "symmetry": "A2u", "allowed_in": "neither Raman nor infrared", "gruneisen_parameter": 1.75, "slope_cm-1_per_GPa": 1.3, "kinetic_energy_and_motion": "Co 100%"}, {"frequency_cm-1": 186, "symmetry": "T2u", "allowed_in": "neither Raman nor infrared", "gruneisen_parameter": 1.34, "slope_cm-1_per_GPa": 1.1, "kinetic_energy_and_motion": "Co 99%"}, {"frequency_cm-1": 196, "symmetry": "Eg", "allowed_in": "Raman", "gruneisen_parameter": 1.21, "slope_cm-1_per_GPa": 1.0, "kinetic_energy_and_motion": "Co 89%"}, {"frequency_cm-1": 202, "symmetry": "T2g", "allowed_in": "Raman", "gruneisen_parameter": 1.7, "slope_cm-1_per_GPa": 1.5, "kinetic_energy_and_motion": "Co 91%"}, {"frequency_cm-1": 206, "symmetry": "T1u", "allowed_in": "infrared", "gruneisen_parameter": 1.76, "slope_cm-1_per_GPa": 1.5, "kinetic_energy_and_motion": "Co 90%"}, {"frequency_cm-1": 210, "symmetry": "T1g", "allowed_in": "neither Raman nor infrared", "gruneisen_parameter": 1.46, "slope_cm-1_per_GPa": 1.3, "kinetic_energy_and_motion": "Co 94%"}, {"frequency_cm-1": 210, "symmetry": "T1u", "allowed_in": "infrared", "gruneisen_parameter": 1.57, "slope_cm-1_per_GPa": 1.4, "kinetic_energy_and_motion": "Co 49%, Ti 47%"}, {"frequency_cm-1": 216, "symmetry": "T1g", "allowed_in": "neither Raman nor infrared", "gruneisen_parameter": 1.89, "slope_cm-1_per_GPa": 1.7, "kinetic_energy_and_motion": "Co 99%"}, {"frequency_cm-1": 224, "symmetry": "T2u", "allowed_in": "neither Raman nor infrared", "gruneisen_parameter": 1.94, "slope_cm-1_per_GPa": 1.9, "kinetic_energy_and_motion": "Co 99%"}, {"frequency_cm-1": 238, "symmetry": "A2g", "allowed_in": "neither Raman nor infrared", "gruneisen_parameter": 1.96, "slope_cm-1_per_GPa": 2.0, "kinetic_energy_and_motion": "Co 100%"}, {"frequency_cm-1": 245, "symmetry": "T2g", "allowed_in": "Raman", "gruneisen_parameter": 1.95, "slope_cm-1_per_GPa": 2.0, "kinetic_energy_and_motion": "Co 61%, Ti 38%"}, {"frequency_cm-1": 245, "symmetry": "Eu", "allowed_in": "neither Raman nor infrared", "gruneisen_parameter": 1.98, "slope_cm-1_per_GPa": 2.1, "kinetic_energy_and_motion": "Co 100%"}, {"frequency_cm-1": 246, "symmetry": "A2u", "allowed_in": "neither Raman nor infrared", "gruneisen_parameter": 2.36, "slope_cm-1_per_GPa": 2.5, "kinetic_energy_and_motion": "Co 100%"}, {"frequency_cm-1": 257, "symmetry": "A1g", "allowed_in": "Raman", "gruneisen_parameter": 1.74, "slope_cm-1_per_GPa": 1.9, "kinetic_energy_and_motion": "Co 95%"}, {"frequency_cm-1": 267, "symmetry": "T1u", "allowed_in": "infrared", "gruneisen_parameter": 1.77, "slope_cm-1_per_GPa": 2.0, "kinetic_energy_and_motion": "Ti 51%, Co 46%"}, {"frequency_cm-1": 272, "symmetry": "T1u", "allowed_in": "infrared", "gruneisen_parameter": 2.16, "slope_cm-1_per_GPa": 2.5, "kinetic_energy_and_motion": "Co 61%, Ti 37%"}, {"frequency_cm-1": 275, "symmetry": "T2u", "allowed_in": "neither Raman nor infrared", "gruneisen_parameter": 1.83, "slope_cm-1_per_GPa": 2.1, "kinetic_energy_and_motion": "Co 93%"}, {"frequency_cm-1": 283, "symmetry": "T2g", "allowed_in": "Raman", "gruneisen_parameter": 1.84, "slope_cm-1_per_GPa": 2.2, "kinetic_energy_and_motion": "Co 72%, Ti 26%"}, {"frequency_cm-1": 295, "symmetry": "T1u", "allowed_in": "infrared", "gruneisen_parameter": 1.9, "slope_cm-1_per_GPa": 2.4, "kinetic_energy_and_motion": "Co 90%"}, {"frequency_cm-1": 302, "symmetry": "Eg", "allowed_in": "Raman", "gruneisen_parameter": 1.77, "slope_cm-1_per_GPa": 2.3, "kinetic_energy_and_motion": "Co 99%"}, {"frequency_cm-1": 307, "symmetry": "Eg", "allowed_in": "Raman", "gruneisen_parameter": 1.39, "slope_cm-1_per_GPa": 1.8, "kinetic_energy_and_motion": "Co 98%"}, {"frequency_cm-1": 309, "symmetry": "T2g", "allowed_in": "Raman", "gruneisen_parameter": 1.55, "slope_cm-1_per_GPa": 2.0, "kinetic_energy_and_motion": "Co 100%"}, {"frequency_cm-1": 330, "symmetry": "A1g", "allowed_in": "Raman", "gruneisen_parameter": 1.41, "slope_cm-1_per_GPa": 2.0, "kinetic_energy_and_motion": "Co 97%"}, {"frequency_cm-1": 449, "symmetry": "T1u", "allowed_in": "infrared", "gruneisen_parameter": 2.41, "slope_cm-1_per_GPa": 4.6, "kinetic_energy_and_motion": "B 91%; stretches Co–B"}, {"frequency_cm-1": 452, "symmetry": "A1g", "allowed_in": "Raman", "gruneisen_parameter": 2.24, "slope_cm-1_per_GPa": 4.3, "kinetic_energy_and_motion": "B 92%; stretches Co–B"}, {"frequency_cm-1": 483, "symmetry": "Eg", "allowed_in": "Raman", "gruneisen_parameter": 2.03, "slope_cm-1_per_GPa": 4.2, "kinetic_energy_and_motion": "B 86%; stretches Co–B"}, {"frequency_cm-1": 562, "symmetry": "T2g", "allowed_in": "Raman", "gruneisen_parameter": 1.76, "slope_cm-1_per_GPa": 4.2, "kinetic_energy_and_motion": "B 97%; stretches Co–B"}, {"frequency_cm-1": 565, "symmetry": "T1u", "allowed_in": "infrared", "gruneisen_parameter": 1.85, "slope_cm-1_per_GPa": 4.4, "kinetic_energy_and_motion": "B 91%; stretches Co–B"}, {"frequency_cm-1": 581, "symmetry": "T2u", "allowed_in": "neither Raman nor infrared", "gruneisen_parameter": 1.82, "slope_cm-1_per_GPa": 4.5, "kinetic_energy_and_motion": "B 91%; stretches Co–B"}, {"frequency_cm-1": 583, "symmetry": "T1g", "allowed_in": "neither Raman nor infrared", "gruneisen_parameter": 1.66, "slope_cm-1_per_GPa": 4.1, "kinetic_energy_and_motion": "B 90%; stretches Co–B"}], "bulk_modulus_GPa": 235}, "ground_state": {"method": "r²SCAN", "program": "dft", "energy_above_hull_meV_per_atom": 77, "magnetic_order": "ferromagnetic"}, "notes_on_the_results": {"notes": ["If it's really a metal, free electrons largely hide the infrared lines.", "A separate calculation of its harmonic spectrum, by frozen waves, found no imaginary mode at its own wavevectors."]}, "run_times": {"this_property": ["r²SCAN relaxation in a fixed cell, 3 runs (29 atoms, 7×7×7 k-mesh, spin-polarised): from 23 s (3 steps) to 57 s (4 steps) on 16 vCPUs (AMD EPYC), summing to 1.8 min.", "r²SCAN finite-difference Γ-point phonons with their ground state, 3 runs (29 atoms, 7×7×7 k-mesh, spin-polarised): 32 to 55 min each on 16 vCPUs (Intel Xeon), summing to 2.2 h.", "Together these used 36 vCPU-hours."]}}